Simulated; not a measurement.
{"formula": "RbCaH3", "space_group": "Pm-3m", "property": "elastic stiffness", "method": {"name": "r²SCAN, from the stresses under strains of about 1% with the atoms relaxed, at 0 K", "program": "dft", "known_error": "In our tests of r²SCAN on semiconductors and insulators without moments, the bulk modulus was typically 6% from the measured one (167 crystals), and the shear modulus 4%, mostly too high (57)."}, "notes": ["The constants are the independent ones, in Voigt's notation.", "The first three moduli are a polycrystal's, as Hill's means of Reuss's and Voigt's bounds, and they give the sound speeds and the Debye temperature. The hydrostatic bulk modulus is a single crystal's, in the limit of zero pressure. The minimum conductivity is Cahill's estimate of what vibrations alone would carry in the same solid fully disordered, at high temperature, and isn't the crystal's.", "An elastically stable crystal can still have unstable vibrations.", "The remaining notes are on the crystal's structure and ground state.", "The gap in r²SCAN is typically 20 to 30% too narrow, by our tests."], "values": {"bulk_modulus_GPa": 25.8, "shear_modulus_GPa": 20.7, "young_modulus_GPa": 48.9, "poisson_ratio": 0.18, "elastically_stable": true, "elastic_constants_GPa": {"C11": 55.7, "C12": 10.8, "C44": 19.6}, "density_g_per_cm3": 2.32, "hydrostatic_bulk_modulus_GPa": 25.8, "bulk_modulus_bounds_GPa": [25.8, 25.8], "shear_modulus_bounds_GPa": [20.6, 20.7], "universal_anisotropy_index": 0.03, "bulk_over_shear_modulus": 1.25, "young_moduli_along_x_y_z_GPa": [52.2, 52.2, 52.2], "linear_compressibilities_along_x_y_z_per_TPa": [12.9, 12.9, 12.9], "longitudinal_sound_speed_km_per_s": 4.79, "transverse_sound_speed_km_per_s": 2.99, "mean_sound_speed_km_per_s": 3.29, "debye_temperature_K": 371, "minimum_lattice_thermal_conductivity_W_per_m_K": 0.86}, "structure": {"cell": {"a": 4.515}, "sites": [["Rb", "1a", 0, 0, 0], ["Ca", "1b", 0.5, 0.5, 0.5], ["H", "3c", 0, 0.5, 0.5]], "relaxed_in": "r²SCAN", "starting_structure": "a measured one from the Crystallography Open Database"}, "ground_state": {"method": "r²SCAN", "program": "dft", "energy_above_hull_meV_per_atom": 9, "magnetic_order": "none"}, "run_times": {"this_property": ["r²SCAN relaxation in a fixed cell for the elastic constants, 2 runs (5 atoms, 256 k-points, 1 step): 6 s each on 4 vCPUs (AMD EPYC)."]}}